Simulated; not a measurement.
{"formula": "Cd3BeTe4", "space_group": "P-43m", "property": "point defect", "of": {"defect": "Cd vacancy"}, "method": {"name": "HSE06 supercell at one k-point, with the atoms held where r²SCAN+rVV10 left them after a search in PBEsol, and corrected for its size", "program": "VASP 6.6.1, with our DFT code for the band gap and the permittivities, and pydefect 0.10.1 for the correction", "known_error": "This sort of defect wasn't checked systematically, but donors' levels deeper than 0.1 eV were 0.3 eV from measured ones on average, and anion vacancies' 0.5 eV; it binds localised holes less deeply than our study in r²SCAN, by up to 2 eV in the widest gaps."}, "notes": ["Charges from +4 to −2 were calculated, in a supercell of 48 atoms whose images lie 10.9 Å apart. There, at one mean-value k-point, away from Γ, VASP relaxed 39 defect structures with PBEsol, and then, with r²SCAN+rVV10, the best at each charge that the defect held. A relaxation stops, often at its first step in the second functional, once it is predicted to gain under 4 meV more in the first or 8 meV in the second, and that gain is counted. One that runs out of steps may have up to 50 meV left. The size correction (after Kumagai and Oba) uses a static permittivity of 10.2.", "The remaining notes are on the crystal's structure and ground state.", "The gap in r²SCAN+rVV10 is typically 20 to 30% too narrow, by our tests.", "With spin–orbit coupling a gap in r²SCAN+rVV10 is usually too narrow, so it needn't be nearer the real one than the gap without."], "caution": "Some of these results are doubtful; see the notes after them.", "values": {"host_band_gap_eV": 2.1, "stable_charges": [2, 0, -1, -2], "further_charges_may_be_stable": true, "transition_levels": [{"charges": "+2/0", "above_valence_band_eV": 0.19, "below_conduction_band_eV": 1.91}, {"charges": "0/-1", "above_valence_band_eV": 0.65, "below_conduction_band_eV": 1.45}, {"charges": "-1/-2", "above_valence_band_eV": 0.66, "below_conduction_band_eV": 1.44}]}, "structure": {"cell": {"a": 6.294}, "sites": [["Cd", "3c", 0, 0.5, 0.5], ["Be", "1a", 0, 0, 0], ["Te", "4e", 0.2278, 0.2278, 0.2278]], "relaxed_in": "r²SCAN+rVV10", "starting_structure": "a calculated one, made by putting other elements into a structure from the Materials Project or the Crystallography Open Database and relaxing it with the learned potential PET-OMat"}, "ground_state": {"method": "r²SCAN+rVV10", "program": "our DFT code", "energy_above_hull_meV_per_atom": 30, "magnetic_order": "none"}, "notes_on_the_results": {"notes": ["VASP then ran HSE06 on five of the defect's structures and on the perfect cell, with the atoms held. Those are the states that were stable in r²SCAN or might become so, and the hybrid hasn't tested any other charge. The valence-band top is the perfect cell's highest level, moved by r²SCAN's step from its k-point to the true top, and the gap of 2.1 eV is HSE06's by our DFT code. These values leave out spin–orbit coupling, which narrows the ground state's gap by 0.26 eV.", "A hybrid can put a charge's structures and spins in another order than r²SCAN+rVV10 does, and tends to favour bonds between anions. So any other one that r²SCAN+rVV10 had relaxed was to be repeated too, if by r²SCAN+rVV10's differences of energy it would come within 0.2 eV of being stable in HSE06, within 0.5 eV at a charge that HSE06 hadn't yet run, or within 0.8 eV where it has more such bonds than r²SCAN+rVV10's choice. That added one run, at a charge of +2. For the charge of +2, a state with one more such bond lies 0.08 eV below the first one that HSE06 ran, and takes its place. r²SCAN+rVV10 had put it about as low as its own choice. Two further states at a charge of +3 and +1 were left out, since r²SCAN+rVV10 holds their carriers only loosely. One of them may be stable all the same.", "As the Fermi level rises through the gap, the defect's charge goes from +2 to 0, then −1, then −2. (+2/0) lies 0.19 eV above the valence-band top and 1.91 eV below the conduction-band bottom. It takes more than one electron at once, and there the charge +1 lies at most 0.19 eV higher (which is what a free hole adds to the charge of 0), so the size of any negative U isn't known. (0/−1) lies 0.65 eV above the valence-band top and 1.45 eV below the conduction-band bottom. (−1/−2) lies 0.66 eV above the valence-band top and 1.44 eV below the conduction-band bottom.", "Counting from the valence-band top, the study from r²SCAN+rVV10's energies, in the same gap, has (+2/0) at 0.00 eV; (0/−1) unsettled at 0.28 eV; (−1/−2) at 0.80 eV. That study's energy at a charge of −1 isn't plain r²SCAN's, whose self-interaction tends to spread a carrier. The trapped hole's energy is taken from its orbital, as calculated in the same structure without that carrier.", "At a charge of −2, its 4 nearest Te (at first 2.82 Å away) move about 0.25 Å inwards. At a charge of −1, with one unpaired electron and 49% of the atoms' spin on one Te, its 4 nearest Te (at first 2.82 Å away) move by up to 0.3 Å inwards. At a charge of 0, one Te atom nearby moves 1.1 Å towards the site, and then has 1 Te at 2.79 Å and 2 Cd at 2.82 Å, while one other Te atom moves 1.0 Å towards the site. At a charge of +2, one Te atom nearby moves 3.3 Å, into the empty site, and then has 3 Te at 2.84 to 2.99 Å.", "With self-interaction taken out, the study in r²SCAN traps a hole 0.80 eV from the valence-band top, at a charge of −1. Methods can differ by half an eV or more on such a carrier, even on one structure.", "At a charge of 0 or above, the vacancy's holes can bond the anions around it in many ways. So further starting structures brought those anions together, or moved one towards the empty site. The most promising new structures, if any, were also relaxed in r²SCAN+rVV10, and count where it finds them clearly lower. A still lower one isn't ruled out. That near the valence-band top, and at so high a charge, (+2/0) may not lie in the gap at all, given the error of the correction for the cell's size.", "These further numbers aren't settled. Another state at a charge of −1 isn't counted, since a carrier has a wide orbital, which in so small a cell gains too much by exchange with itself. If it is counted, then by HSE06's own states, at +2, 0, −1 and −2, (0/−1) lies 0.64 eV above the valence-band top, and (−1/−2) lies 0.66 eV above the valence-band top. The energy of so spread a hole depends on the cell. At its one k-point, the perfect crystal's highest filled level lies 0.28 eV below the valence-band top, and the hole gains up to 0.09 eV by exchange with itself.", "At a charge of +2 it has in effect become Te on Cd's site beside a vacancy of Te. No barrier to that change was calculated, so a plain vacancy may persist, with other levels. Only the nearest neighbours are listed, so longer bonds may be left out.", "The charge −1 is stable by only 0.01 eV, which is within this method's error, so it may not be stable at all."]}, "run_times": {"this_property": ["Our DFT code, r²SCAN single point, 2 runs (8 atoms): 6 s (54 k-points) and 12 s (256 k-points) on 4 vCPUs (AMD EPYC).", "Our DFT code, r²SCAN single point with band energies, 2 runs (8 atoms, 54 k-points): 6 s (bands at 8 k-points) and 7 s (bands at 19 k-points) on 4 vCPUs (AMD EPYC).", "Our DFT code, HSE06 single point with band energies (8 atoms, 54 k-points, bands at 2 k-points): 37 s on 16 vCPUs (AMD EPYC).", "Our DFT code, r²SCAN single point with band energies (8 atoms, 5×5×5 k-mesh, bands at 4 k-points): 9 s on 4 vCPUs (AMD EPYC).", "Our DFT code, r²SCAN DFPT Γ-point phonons, permittivity and Born charges with their ground state (8 atoms, 54 k-points, 6×6×6 k-mesh for the density and further k-points of its own for the field's response): 1.8 min on 4 vCPUs (AMD EPYC).", "pydefect, finite-size charge corrections, 51 runs: 2 to 4 s each on 4 vCPUs (AMD EPYC), summing to 2.0 min.", "Its runs, timed or not, include those on the perfect crystal, and the semilocal search for the defect's structures."]}}